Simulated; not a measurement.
{"formula": "La3Ga3Al2", "space_group": "Cmcm", "property": "magnetic ground state among collinear orders", "method": {"name": "r²SCAN", "program": "dft", "known_error": "On metals with no moment on V to Ni or in an f shell in our tests, it told rightly whether a magnet has a net moment or is an antiferromagnet in 4 of 7, gave moments to 7 of 18 that have no magnetic order, and made weak magnets' moments several times too large. Its competing phases and elements may have used any of our builds. Put on one zero, their energies agreed within 0.13 meV per atom in nine of ten, but about one magnetic run in fifty ended in another state."}, "notes": ["The moments are spins alone, and a site's is that within a sphere whose radius is about 0.4 of its atom's shortest bond.", "A label such as La1 counts that element's sites, in the structure's order."], "caution": "Some of these results are doubtful; see the notes after them.", "structure": {"cell": {"a": 4.442, "b": 11.781, "c": 15.04}, "sites": [["La", "4c", 0, 0.1399, 0.25], ["La", "8f", 0, 0.4297, 0.1078], ["Ga", "4c", 0, 0.8478, 0.25], ["Ga", "8f", 0, 0.1348, 0.0403], ["Al", "8f", 0, 0.2741, 0.6001]], "relaxed_in": "r²SCAN", "starting_structure": "a calculated one from the Alexandria database"}, "values": {"magnetic_order": "antiferromagnetic", "kind_of_order_is_decided_in_this_method": false, "net_moment_μB_per_formula_unit": 0.0, "site_moments_μB": {"La1": [0.16, -0.16], "La2": [0.08, -0.08]}, "list_of_orders": [{"order": "the ground state's order (spins opposed in all of the La1–La1 pairs at 8.21 Å)", "energy_meV_per_magnetic_atom": -2.9}, {"order": "parallel spins (0.1 μB on La)", "energy_meV_per_magnetic_atom": 0}, {"order": "no moments", "energy_meV_per_magnetic_atom": 21}]}, "ground_state": {"method": "r²SCAN", "program": "dft", "energy_above_hull_meV_per_atom": 41}, "notes_on_the_results": {"notes": ["By their coarse meshes of k-points, the list's energies can be several meV off.", "The magnetic order is undecided, since the lowest states are too close to rank with confidence. One of them has a net moment of 0.9 μB per formula unit, and the values are for another. Spins are opposed in all of the La2–La2 pairs at 3.64 Å and in none of the La1–La2 pairs at 3.95 Å. The spins form (001) layers 2.1 to 3.2 Å apart, three up and three down. Only some starts reach its moments, and DFT often gives such a metal moments that the real one lacks, so this one's may not be real.", "This is the lowest state found from eight collinear starts. The list's distances and energies, per La, are from rougher runs with fewer k-points, on the structure relaxed from parallel spins. With the full k-points, and relaxed only where that promised a gain, this state lies 2.9 meV per La below parallel spins. Relaxing this order promised next to no gain, so its structure is the one to which the parallel start relaxed."]}}